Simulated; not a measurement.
{"formula": "Ta4Mn5Al", "space_group": "P4/mmm", "property": "magnetocrystalline anisotropy and orbital moments", "method": {"name": "r²SCAN with spin–orbit coupling, in the projected form, by second variation, summed by tetrahedra", "program": "dft", "known_error": "On 20 ferromagnetic metals in our tests, given their measured structures and orders, it had the measured easy direction for 16 and the anisotropy constant within a factor of two for 10, but another order can reverse its sign. r²SCAN has no unique form for spins that can tilt. On 60 random magnets with small cells, in the DFT code but with smearing, older PAW data and coarser k-meshes, the spin–orbit part in its multicollinear form, which we trust less, differed from the projected form's by a median of 21%, and had the other sign for 6. In the projected form, second variation came within 10% of self-consistent runs for 56 of the 58 of those that had both."}, "notes": ["With so heavy an element, second variation can be a third off a self-consistent result.", "The anisotropy is for 0 K, and includes the dipolar energy. We haven't tested the orbital moments against measurements.", "An element's sites are numbered as they come in the structure.", "The remaining notes are on the crystal's structure and ground state.", "r²SCAN can give a metal moments that are too large, or that the real one lacks, and can choose the wrong order.", "r²SCAN's large moments on Mn made several metals' volumes over 5% too large in our tests."], "values": {"anisotropy_constant_MJ_per_m3": -1.95, "anisotropy_energy_meV_per_magnetic_atom": -0.88, "easy_plane_at_right_angles_to": "c", "direction_is_clear_of_the_k_point_error": true, "field_that_turns_it_out_of_the_plane_T": 11, "spin_magnetisation_T": 0.46, "orbital_moments_μB": {"spins along c": {"Ta2": -0.017, "Mn1": -0.002, "Mn3": 0.006, "Al": -0.003}, "spins along a": {"Ta2": -0.016, "Mn1": -0.002, "Mn3": 0.005, "Al": -0.004}}}, "structure": {"cell": {"a": 3.054, "c": 15.536}, "sites": [["Ta", "2g", 0, 0, 0.0975], ["Ta", "2g", 0, 0, 0.2932], ["Mn", "1c", 0.5, 0.5, 0], ["Mn", "2h", 0.5, 0.5, 0.1969], ["Mn", "2h", 0.5, 0.5, 0.4007], ["Al", "1b", 0, 0, 0.5]], "relaxed_in": "r²SCAN", "starting_structure": "a calculated one from the Alexandria database"}, "ground_state": {"method": "r²SCAN", "program": "dft", "energy_above_hull_meV_per_atom": 54, "magnetic_order": "ferromagnetic"}, "notes_on_the_results": {"notes": ["Spin–orbit coupling is added to the collinear state by second variation. In r²SCAN the spin moments within atomic spheres are Ta2 −0.27, Mn1 0.05, Mn3 3.31, Al −0.11 μB.", "The spins lie in the plane at right angles to c. Along c they cost 0.88 meV per magnetic atom more, so K = −1.95 MJ/m³, to within about 0.08 from the k-points and how they are summed. Within the plane, a is easier than [110] by 0.09 meV per magnetic atom.", "In meV per magnetic atom, the energy along a less that along c is made of −0.88 from spin–orbit coupling in second variation with smearing, +0.07 from removing the smearing and −0.08 from the dipolar fields between the atoms (without a sample's shape). Half the change in each element's spin–orbit energy is Ta −1.01, Mn +0.01, Al +0.00. That splits what two elements cause together equally between them, and would add up to the first part if second order were exact.", "Orbital moments are means over a site's atoms, projected on orthogonalised (Löwdin) atomic orbitals, in second variation, and positive where parallel to the atom's spin.", "As a magnet it has no easy axis, and so no magnetic hardness.", "The dipolar part is summed over the spin density of the run without spin–orbit coupling. It leaves out each atom's field on itself, taking an atom to be all the points that lie nearest to it.", "In its projected form, r²SCAN sees the spin density only along the direction that is being tested, so a tilt of the spins away from that direction has no exchange field.", "The finest k-mesh has 7,776 points. The directions' energies are summed on it by tetrahedra, which have no smearing but converge more slowly with the k-mesh. The density, the spin and orbital moments and the elements' shares have a Gaussian smearing of 0.1 eV. The PAW data and the cutoff, of 528 eV, are the defaults of the DFT code."]}, "run_times": {"this_property": ["r²SCAN single point (10 atoms, 288 k-points, spin-polarised): 54 s on 4 vCPUs (Intel Xeon).", "NumPy and SciPy, dipolar sum over the spin density: 11 s on 4 vCPUs (Intel Xeon).", "r²SCAN single point with force-theorem magnetic anisotropy, continued from the converged state, 2 runs (10 atoms, 288 k-points, spin-polarised): 8.8 min (2,304-point k-mesh for the non-self-consistent bands) and 19 min (7,776-point k-mesh for the non-self-consistent bands) on 4 vCPUs (Intel Xeon).", "Together these used 1.9 vCPU-hours."]}}